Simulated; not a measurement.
{"formula": "Cs2ScV3F12", "space_group": "R-3m", "property": "magnetic ground state among collinear orders", "method": {"name": "r²SCAN+U (U = 1 eV on V)", "program": "dft", "known_error": "On oxides and halides with a U in our tests, it told rightly whether a magnet has a net moment or is an antiferromagnet in 158 of 184, missed measured ordered moments by 0.3 μB on average, and gave an order to 10 of 11 that really have none. Its competing phases and elements may have used any of our builds. Put on one zero, their energies agreed within 0.13 meV per atom in nine of ten, but about one magnetic run in fifty ended in another state."}, "notes": ["The moments are spins alone, and a site's is that within a sphere whose radius is about 0.4 of its atom's shortest bond.", "The polarisation is averaged over about 0.1 eV."], "caution": "Some of these results are doubtful; see the notes after them.", "values": {"magnetic_order": "ferromagnetic", "kind_of_order_is_decided_in_this_method": false, "net_moment_μB_per_formula_unit": 8.0, "magnetisation_T": 0.31, "site_moments_μB": {"V": 2.03}, "spin_polarisation_at_fermi_level_percent": 100, "whole_band_gap_of_the_insulating_spin_eV": 7.56, "list_of_orders": [{"order": "parallel spins", "energy_meV_per_magnetic_atom": 0}, {"order": "spins opposed in none of the V–V pairs at 3.72 Å and all at 6.58 Å", "energy_meV_per_magnetic_atom": 0.0}, {"order": "spins opposed in 1/3 of the V–V pairs at 3.72 Å and 1/6 at 6.58 Å", "energy_meV_per_magnetic_atom": 17.5}, {"order": "spins opposed in 1/3 of the V–V pairs at 3.72 Å and 1/3 at 6.58 Å", "energy_meV_per_magnetic_atom": 17.5}]}, "structure": {"cell": {"a": 7.45, "c": 18.659}, "sites": [["Cs", "6c", 0, 0, 0.379], ["Sc", "3a", 0, 0, 0], ["V", "9d", 0.5, 0, 0.5], ["F", "18h", 0.1292, 0.8708, 0.94], ["F", "18h", 0.1288, 0.8712, 0.191]], "relaxed_in": "r²SCAN+U (U = 1 eV on V)", "starting_structure": "a calculated one from the Alexandria database"}, "ground_state": {"method": "r²SCAN+U", "program": "dft", "energy_above_hull_meV_per_atom": 0}, "notes_on_the_results": {"notes": ["By their coarse meshes of k-points, the list's energies can be several meV off.", "The magnetic order is undecided, since the lowest states are too close to rank with confidence. One of them has opposed spins and no net moment, and the values are for another.", "This is the lowest state found from nine collinear starts. The list's distances and energies, per V, are from rougher runs with fewer k-points, on the structure relaxed from parallel spins. With the full k-points, and relaxed only where that promised a gain, the best other state lies within 0.1 meV per V of it. The list leaves out further states, from +50 up.", "The electrons with a U may settle in several states, and this is the lowest that a search found in this cell.", "It is a half-metal, with its gap in the minority spin.", "The crystal comes out as a metal with its U, which suits insulators: a U favours moments, and an order of charges or orbitals that would open a gap can be missed."]}}